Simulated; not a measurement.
{"formula": "Co3Ge4", "space_group": "C2/m", "property": "surface energy and work function", "of": {"face": "(1 0 0)", "terminations": ["Ge, with Co at 0.66 Å beneath it as cut", "Ge, with Co at 0.45 Å beneath it as cut"]}, "method": {"name": "r²SCAN on a slab", "program": "dft", "known_error": "In our r²SCAN tests on four faces of Fe and Ni, work functions were 0.25 to 1.0 eV too low, and Fe's mean surface energy matched measurement; other magnets' are untested."}, "notes": ["The slab was started in the crystal's magnetic order, and no other was tried at the face.", "The surface stress is rough: in our test on one face of a metal, it went from 0.8 to 1.9 N/m with the mesh and the thickness.", "The moments are sizes, for each element's outermost atoms, however deep those lie. Each is within a sphere whose radius is about 0.4 of its atom's shortest bond, so a change in that bond at the face changes the value by that alone.", "The cut breaks 22.3 Co–Ge (2.31 to 2.66 Å) and 5.6 Co–Co (2.61 Å) bonds per nm², for the two new faces together.", "The slab's two sides differ, so its energy and stress are their means, and any pair of numbers is in the order of the terminations.", "The slab is bare and stoichiometric. A learned potential (PET-OMat) chose its cut and starting positions, from which r²SCAN relaxed it, with its middle held. A reconstruction may have been missed, and no other thickness was tried.", "The remaining notes are on the crystal's structure and ground state.", "r²SCAN puts the magnetic metals Cr, Fe and Co too low in energy beside many of their compounds, so one that has been made can seem unstable, most of all where that element is among its competing phases.", "r²SCAN can give a metal moments that are too large, or that the real one lacks, and can choose the wrong order."], "values": {"mean_surface_energy_J_per_m2": 1.42, "work_function_eV": [4.49, 4.65], "mean_tensile_surface_stress_averaged_over_directions_N_per_m": 0.5, "outer_atoms_move_out_from_slab_middle_A": [{"Ge": -0.17}, {"Ge": -0.06}], "moment_within_spheres_of_topmost_atoms_μB": [{"Co": 0.05}, {"Co": 1.64}], "their_moment_within_spheres_in_the_crystal_μB": [{"Co": 0.17}, {"Co": 1.35}]}, "structure": {"cell": {"a": 11.309, "b": 3.709, "c": 4.831, "beta": 104.12}, "sites": [["Co", "2a", 0, 0, 0], ["Co", "4i", 0.2163, 0, 0.3504], ["Ge", "4i", 0.1748, 0, 0.8331], ["Ge", "4i", 0.4402, 0, 0.6892]], "relaxed_in": "r²SCAN", "starting_structure": "a calculated one from the Alexandria database", "slab": {"atoms": 28, "thickness_A": 11.0, "surface_cell": {"a": 3.71, "b": 9.66, "gamma": 90.0}}}, "ground_state": {"method": "r²SCAN", "program": "dft", "energy_above_hull_meV_per_atom": 76, "magnetic_order": "antiferromagnetic"}, "notes_on_the_results": {"notes": ["Another cut of this face gives 1.51 J/m², as the mean of its two sides.", "Another cut of this face gives 1.64 J/m²."]}, "run_times": {"this_property": ["The learned potential PET-OMat, first guess at the structure, which DFT may not use (14 atoms): 8 s on 4 vCPUs (Intel Xeon).", "The learned potential PET-OMat, screening and relaxations of candidate slabs, 3 runs (at most 96 atoms): from 49 s (1 face) to 4.5 min (17 faces) on 16 vCPUs (AMD EPYC), summing to 8.1 min.", "r²SCAN relaxation in a fixed cell, 5 runs (spin-polarised, cell with vacuum): from 86 s (28 atoms, 40 k-points, 7 steps) to 18 min (56 atoms, 20 k-points, 12 steps) on 16 vCPUs (AMD EPYC), summing to 41 min.", "r²SCAN single point, 9 runs (spin-polarised): from 87 s (14 atoms, 1,080 k-points) to 6.2 min (56 atoms, 45 k-points, cell with vacuum) on 16 vCPUs (AMD EPYC), summing to 29 min.", "Together these used 21 vCPU-hours.", "These runs were for 5 cuts of its faces together."]}}